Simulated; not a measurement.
{"formula": "Mg2Zn11", "space_group": "Pm-3", "property": "electric field gradients and quadrupole couplings", "method": {"name": "r²SCAN", "program": "dft", "known_error": "In our tests on 74 crystals, 83 quadrupole couplings of various elements lay typically 10% from the measured ones, and within 25% four times in five, though small ones can be far off."}, "notes": ["The gradients are for atoms at rest. Vzz is the tensor's principal value of largest size. A coupling is the size of eQVzz/h, for the isotope's tabulated quadrupole moment Q (Stone, IAEA, INDC(NDS)-0833, 2021). A site's number counts its element's sites in the structure's order."], "caution": "Some of these results are doubtful; see the notes after them.", "structure": {"cell": {"a": 8.398}, "sites": [["Mg", "6f", 0.1986, 0, 0.5], ["Zn", "1a", 0, 0, 0], ["Zn", "6g", 0.3388, 0.5, 0], ["Zn", "6h", 0.2702, 0.5, 0.5], ["Zn", "8i", 0.2817, 0.2817, 0.2817], ["Zn", "12j", 0, 0.1578, 0.2635]], "relaxed_in": "r²SCAN", "starting_structure": "a measured one from the Crystallography Open Database"}, "values": {"sites": {"Mg": {"Vzz_1e21_V_per_m2": 0.94, "asymmetry": 0.87, "isotope": "25Mg", "quadrupole_coupling_size_MHz": 4.5, "highest_NQR_line_MHz": 1.22}, "Zn1": {"Vzz_1e21_V_per_m2": 0.0}, "Zn2": {"Vzz_1e21_V_per_m2": 2.64, "asymmetry": 0.01, "Vzz_axis": "along ⟨100⟩", "isotope": "67Zn", "quadrupole_coupling_size_MHz": 7.79, "highest_NQR_line_MHz": 2.34}, "Zn3": {"Vzz_1e21_V_per_m2": -0.37, "asymmetry": 0.01, "Vzz_axis": "along ⟨100⟩", "isotope": "67Zn", "quadrupole_coupling_size_MHz": 1.1, "highest_NQR_line_MHz": 0.33}, "Zn4": {"Vzz_1e21_V_per_m2": -4.3, "asymmetry": 0.0, "Vzz_axis": "along ⟨111⟩", "isotope": "67Zn", "quadrupole_coupling_size_MHz": 12.7, "highest_NQR_line_MHz": 3.81}, "Zn5": {"Vzz_1e21_V_per_m2": -2.6, "asymmetry": 0.64, "Vzz_axis": "at 12° to its shortest bond (to Zn)", "isotope": "67Zn", "quadrupole_coupling_size_MHz": 7.67, "highest_NQR_line_MHz": 2.15}}}, "ground_state": {"method": "r²SCAN", "program": "dft", "energy_above_hull_meV_per_atom": 0, "magnetic_order": "none"}, "notes_on_the_results": {"notes": ["At Zn3, a coarser mesh of k-points changes the gradient by 9%.", "At Mg, a coarser mesh of k-points may change the gradient by up to a quarter, or by 0.04 × 10²¹ V/m² where it is small.", "Where the asymmetry is near 1, Vzz's sign and axis say little.", "The remaining notes are on the crystal's structure and ground state.", "Its volume ends 5% smaller than in the measured structure from which it began, which is beyond the usual error."]}, "run_times": {"this_property": ["r²SCAN single point with electric field gradients, 2 runs (39 atoms): 17 s (5×5×5 k-mesh) and 28 s (250 k-points) on 16 vCPUs (AMD EPYC)."]}}